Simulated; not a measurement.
{"fragment": "SiBrCl", "formula": "SiBrCl", "face": "NbSi₂(10-12)", "about": "Part of a network of reactions for the thermal atomic layer deposition of NbSi2 on itself. The slab was cut from the crystal at rev-vdW-DF2's lattice (a = 4.810, c = 6.607 Å), and is 7.6 Å thick, with its lowest 52% of atoms held and Si outermost. In rev-vdW-DF2 it had the lowest surface energy, by only 1 to 3%, of 24 endings of 6 low-index faces that aren't polar, each in its smallest cell, at chemical potentials midway between those of the film's equilibria with its two neighbouring solids. In rev-vdW-DF2's tests of this slab with Cl, CO and an adatom, a finer k-mesh than the energies' moved an energy of adsorption by up to 0.006 eV (0.5%), a wider cell (where the site was the same) by 0.01 eV (1.0%), and more held layers by 0.03 eV (2.5%), where the percentages are of those energies' mean size.", "method": "Plane-wave PAW DFT. rev-vdW-DF2 made the structures and vibrations, from starts that learned potentials proposed, and r²SCAN+rVV10, optB88-vdW and RPBE are single points on those structures. optB88-vdW is close kin to rev-vdW-DF2, so their agreement shows little, and RPBE has no dispersion, so it binds large fragments too weakly. A star marks what is adsorbed. Each fragment is alone in its cell on a clean face, where a film that grows is crowded and rough. Energies are electronic, with no zero-point energy unless they say so. The slab is Nb27Si60, with its lowest 45 atoms held, in a cell of 1.53 nm² by 25 Å, with a dipole correction. Its k-mesh is 2×2 shifted for structures and 3×3 shifted for energies, which are extrapolated from a Gaussian smearing of 0.2 eV. Each energy had a search for lower electronic states. rev-vdW-DF2's also tested for a magnet, and the other methods have spin only where it found one. Free molecules and solids were relaxed in rev-vdW-DF2 too, in cells and meshes of their own, and each method has one cutoff for them and the slab. Atoms count as bonded within 1.22 times the sum of their covalent radii plus 0.1 Å, and hollows of different stacking aren't told apart. Wavenumbers are with the slab held still, so by the reduced mass the stretch of a bond to one of its atoms is too low, by up to about half where that atom is much the lighter.", "search": "The learned potential PET-MAD relaxed 112 starts, which were made by docking it at random sites. It then tried 64 changes to the lowest. Another learned potential relaxed 144 more starts. DFT relaxed 5 of the proposed structures.", "known_errors": ["Against 9 binding energies of H, O and small molecules on Ru, Rh and Ir, derived from measurements, the mean absolute error was 0.33 eV (29% of the mean size) in rev-vdW-DF2, 0.49 (43%) in r²SCAN+rVV10, 0.33 (29%) in optB88-vdW and 0.29 (25%) in RPBE. In rev-vdW-DF2, all of them were too strong. RPBE's error is mostly that of NH₃ and two alkanes, which it binds too weakly or not at all. In rev-vdW-DF2, 7 differences between them of over 0.2 eV (0.61 on average) were 25% off, and 100% had the right sign. So rev-vdW-DF2 missed our pass mark (0.2 eV and 25%, with differences under 50% off and 85% right in sign). Trends between faces are barely tested. No measured case had a halogen, a precursor or a large ligand, or was on Mo or a compound.", "A random 75 early fragments were searched again, about three times as hard and from another seed. In rev-vdW-DF2 that found a state over 0.1 eV lower (3% of a mean formation energy) in 6 of them, by at most 0.8 eV. The larger ones among them had had about 50 to 65 starts on PET-MAD, where later ones have 112."], "first_starts_that_became_something_else_on_PET-MAD": {"SiCl* + Br*": 22, "SiBr* + Cl*": 15, "Br* + Cl* + Si*": 5}, "formation_energy_eV": {"reaction": "HCl(g) + SiH4(g) + HBr(g) → SiBrCl* + 3 H2(g)", "rev-vdW-DF2": -2.28, "r²SCAN+rVV10": -2.28, "optB88-vdW": -2.25, "RPBE": -1.39, "range": "0.89 eV, 43% of their mean size (0.03 eV without RPBE)", "signs": "agree"}, "in_rev-vdW-DF2": {"bonded": "Si to 1 Nb and 1 Si; Br to 1 Nb", "bonds_to_the_slab_Å": {"Si2–Si(s)": [2.42], "Si2–Nb(s)": [2.51], "Br3–Nb(s)": [2.89]}, "own_bonds_Å": {"Cl1–Si2": 2.08, "Si2–Br3": 2.38}, "bader_charge_e": -0.33, "bader_charges_e": {"Cl1": -0.73, "Si2": 0.97, "Br3": -0.57}, "work_function_eV": {"clean": 4.98, "with_it": 4.96}, "d_band_centre_of_the_bonded_atoms_when_clean_eV": 0.62, "largest_move_of_a_slab_atom_Å": 0.16, "wavenumbers_cm-1": "44 49 56 91 117 163 192 303 525", "poses_and_their_eV_above_it_on_the_structures_mesh": [["Si to 1 Nb and 1 Si; Br to 1 Nb", 0.0], ["Si to 1 Nb and 2 Si; Br to 1 Nb", 0.01], ["Si to 1 Nb and 1 Si; Br to 1 Nb", 0.03], ["Cl to 1 Nb; Si to 1 Nb and 1 Si", 0.06]], "structure_Å": "Cl1 0.00 0.00 3.05; Si2 0.20 -1.09 1.29; Br3 0.55 -3.29 2.12; Nb(s) -0.20 -0.77 -1.17; Si(s) 2.26 -1.26 0.03; Nb(s) 1.19 -3.70 -0.67"}, "run_times": ["a search for a fragment's poses with the learned potential PET-MAD (90 atoms): 447 s on 16 vCPUs (AMD EPYC).", "relaxations with a learned potential, and not DFT (90 atoms): 17 s on one shared H100.", "rev-vdW-DF2 relaxation of a slab, 6 runs (87 to 90 atoms): 33 to 86 s each on 16 vCPUs (AMD EPYC).", "rev-vdW-DF2 single point on a slab, with a search for lower electronic states, 4 runs (87 to 90 atoms): 16 to 290 s each on 16 vCPUs (AMD EPYC).", "r²SCAN+rVV10 single point on a slab, with a search for lower electronic states, 2 runs (87 to 90 atoms): 89 to 138 s each on 16 vCPUs (AMD EPYC).", "optB88-vdW single point on a slab, with a search for lower electronic states, 2 runs (87 to 90 atoms): 39 to 48 s each on 16 vCPUs (AMD EPYC).", "RPBE single point on a slab, with a search for lower electronic states, 2 runs (87 to 90 atoms): 24 to 45 s each on 16 vCPUs (AMD EPYC).", "rev-vdW-DF2 force constants of an adsorbate by finite differences in the DFT code (90 atoms): 205 s on 16 vCPUs (AMD EPYC)."]}